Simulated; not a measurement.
{"material": "Al(111) on N-ended Ta₂N(−12−11) (ε-Fe₂N structure)", "family": "metal films on ceramics with which they would react", "design": {"metal": "Al(111)", "substrate": "Ta2N(-12-11):N"}, "interface": "Al(111) on N-ended Ta₂N(−12−11) (ε-Fe₂N structure)", "metal_structure": "fcc", "model": "A clean film on a clean face, at 0 K. It is strained to a common cell with at least six of its atoms to a layer, and never to a smaller one or a multiple of that, even where the two lattices match, so it usually meets the face at many different sites. The work of adhesion is the work to part them, or twice the metal's surface energy if that is less. The contact angle follows from it by the Young–Dupré equation.", "method": "r²SCAN+rVV10 with PAW at 450 eV, in the DFT code. The learned potential PET-MAD searched for the face's reconstruction and the film's placing, and DFT relaxed the lowest that it found, with the ceramic's lower half held and the film's outer layers rigid. There is no dipole correction. Each material's crystal and surface energy, and an insulator's band edges, were calculated once beforehand, and aren't among this design's timed runs.", "check_against_measurements": {"summary": "This method failed its check. On 45 pairs that would react, changes in the work of adhesion were 1.3 J/m² from those of liquid drops, mostly read at second hand, where 0.45 was allowed and predicting none gives 0.94. Under half of the large changes had the right sign. The drops' works were divided by 0.78, for temperature. A real drop lies on the products of its reaction, while this film lies on the unreacted crystal. The angle was not scored, and the height and any barrier are unchecked.", "properties": {}}, "warnings": ["This face's ending names its highest atoms, or an ionic crystal's highest cation, which needn't make up its whole outer plane."], "work_of_adhesion_J_per_m2": 2.06, "work_to_part_J_per_m2": 2.56, "work_to_part_before_sides_relax_J_per_m2": 3.48, "work_to_part_by_PET_MAD_J_per_m2": 2.38, "given_back_as_sides_relax_J_per_m2": {"film": 0.33, "ceramic": 0.58}, "contact_angle_degrees": 0, "metal_surface_energy_J_per_m2": 1.03, "ceramic_surface_energy_mean_of_both_faces_J_per_m2": 2.78, "first_layer_above_highest_ceramic_atom_angstrom": 1.22, "first_layer_to_nearest_ceramic_atom": {"Al–Ta": {"least_angstrom": 2.67, "mean_angstrom": 2.81, "film_atoms": 15, "film_atoms_near_the_least": 15, "near_means_within_angstrom": 0.35}, "Al–N": {"least_angstrom": 1.86, "mean_angstrom": 2.63, "film_atoms": 15, "film_atoms_near_the_least": 7, "near_means_within_angstrom": 0.35}}, "in_the_top_angstrom_of_a_cell_of_the_bare_face": "3 N and 2 Ta", "area_angstrom2": 102.1, "film_principal_strains": [0.0233, -0.0347], "angle_as_laid_between_film_shortest_in_plane_bond_and_face_shortest_repeat_degrees": 0.0, "k_mesh": [4, 2, 1], "crystals": ["Ta₂N is indexed in P-31m, with a = 5.279 Å, c = 4.921 Å, as DFT relaxed it. It started from the Materials Project's entry mp-1079438, which PET-MAD relaxed first."], "structure_relaxed_by_PET_MAD": {"cell_angstrom": [[7.217, 0.0, 0.0], [2.849, 14.149, 0.0], [0.0, 0.0, 27.634]], "elements": ["Ta", "Ta", "Ta", "Ta", "Ta", "Ta", "N", "N", "N", "N", "Ta", "Ta", "Ta", "Ta", "Ta", "Ta", "N", "N", "Ta", "Ta", "Ta", "Ta", "Ta", "Ta", "N", "N", "N", "N", "Ta", "Ta", "Ta", "Ta", "Ta", "Ta", "N", "N", "Ta", "Ta", "Ta", "Ta", "Ta", "Ta", "N", "N", "N", "N", "Ta", "Ta", "Ta", "Ta", "Ta", "Ta", "N", "N", "Ta", "Ta", "Ta", "Ta", "Ta", "Ta", "N", "N", "N", "N", "Ta", "Ta", "Ta", "Ta", "Ta", "Ta", "N", "N", "Al", "Al", "Al", "Al", "Al", "Al", "Al", "Al", "Al", "Al", "Al", "Al", "Al", "Al", "Al", "Al", "Al", "Al", "Al", "Al", "Al", "Al", "Al", "Al", "Al", "Al", "Al", "Al", "Al", "Al", "Al", "Al", "Al", "Al", "Al", "Al", "Al", "Al", "Al", "Al", "Al", "Al", "Al", "Al", "Al", "Al", "Al", "Al", "Al", "Al", "Al", "Al", "Al", "Al", "Al", "Al", "Al", "Al", "Al", "Al"], "positions_angstrom": [[1.958, 1.602, 5.676], [3.382, 8.676, 5.676], [7.266, 3.865, 5.649], [8.69, 10.94, 5.649], [5.224, 6.359, 5.649], [6.648, 13.434, 5.649], [7.007, 1.796, 5.5], [8.431, 8.871, 5.5], [3.145, 6.513, 5.501], [4.569, 13.588, 5.501], [2.906, 4.387, 5.88], [4.33, 11.462, 5.88], [4.875, 1.981, 5.88], [6.3, 9.056, 5.88], [8.278, 6.776, 5.95], [9.702, 13.851, 5.95], [6.759, 5.533, 6.813], [8.183, 12.608, 6.813], [5.252, 4.3, 7.81], [6.677, 11.374, 7.81], [7.16, 1.908, 7.843], [8.584, 8.983, 7.843], [3.284, 6.642, 7.844], [4.708, 13.716, 7.844], [3.113, 4.486, 7.971], [4.538, 11.561, 7.971], [5.013, 2.166, 7.97], [6.437, 9.24, 7.97], [4.836, 0.018, 8.198], [6.26, 7.093, 8.198], [0.973, 4.736, 8.197], [2.398, 11.811, 8.197], [2.894, 2.368, 8.208], [4.318, 9.442, 8.208], [1.424, 1.166, 9.18], [2.849, 8.241, 9.18], [8.572, 7.038, 10.2], [10.014, 14.096, 10.18], [3.339, 4.688, 10.158], [4.734, 11.748, 10.188], [5.254, 2.33, 10.155], [6.647, 9.411, 10.19], [5.03, 0.185, 10.362], [6.446, 7.274, 10.412], [1.194, 4.896, 10.346], [2.579, 11.959, 10.374], [0.959, 2.76, 10.48], [2.325, 9.828, 10.506], [2.895, 0.381, 10.505], [4.306, 7.444, 10.499], [6.273, 5.133, 10.582], [7.657, 12.199, 10.619], [4.813, 3.926, 11.536], [6.177, 11.008, 11.629], [3.345, 2.723, 12.464], [4.643, 9.782, 12.488], [5.229, 0.408, 12.5], [6.542, 7.434, 12.591], [1.393, 4.994, 12.476], [2.788, 12.095, 12.522], [1.239, 2.88, 12.581], [2.521, 9.909, 12.61], [3.093, 0.616, 12.618], [4.422, 7.657, 12.598], [4.371, 5.512, 12.94], [5.731, 12.66, 12.974], [6.325, 3.141, 12.88], [7.673, 10.206, 12.945], [0.966, 0.803, 12.839], [2.342, 7.786, 12.856], [8.053, 6.503, 13.79], [9.581, 13.789, 13.807], [8.672, 2.941, 14.698], [13.487, 1.406, 15.014], [10.62, 0.796, 14.717], [9.737, 5.634, 15.02], [14.122, 5.041, 14.69], [11.645, 3.529, 14.993], [10.39, 8.447, 15.442], [15.024, 7.65, 15.266], [12.272, 6.63, 15.36], [10.921, 10.975, 14.959], [15.513, 10.232, 15.574], [13.021, 9.261, 14.974], [11.138, 13.556, 15.154], [15.481, 12.715, 14.643], [13.3, 11.879, 15.526], [10.597, 2.192, 17.295], [7.984, 1.285, 17.345], [12.618, 0.297, 17.364], [11.179, 4.999, 17.478], [8.585, 4.072, 17.262], [13.2, 3.145, 17.447], [11.786, 7.866, 17.638], [9.174, 6.887, 17.506], [13.826, 5.929, 17.422], [12.298, 10.632, 17.568], [9.76, 9.776, 17.652], [14.339, 8.813, 17.606], [12.856, 13.623, 17.552], [10.281, 12.538, 17.474], [14.912, 11.749, 17.619], [12.197, 1.886, 19.83], [9.601, 0.943, 19.83], [7.006, -0.001, 19.83], [12.766, 4.716, 19.83], [10.171, 3.772, 19.83], [7.576, 2.829, 19.83], [13.336, 7.546, 19.83], [10.741, 6.602, 19.83], [8.145, 5.659, 19.83], [13.906, 10.376, 19.83], [11.311, 9.432, 19.83], [8.715, 8.489, 19.83], [14.476, 13.206, 19.83], [11.88, 12.262, 19.83], [9.285, 11.319, 19.83], [9.116, 2.515, 22.134], [13.737, 1.572, 22.134], [11.142, 0.628, 22.134], [9.686, 5.345, 22.134], [14.307, 4.401, 22.134], [11.711, 3.458, 22.134], [10.256, 8.174, 22.134], [14.877, 7.231, 22.134], [12.281, 6.288, 22.134], [10.825, 11.004, 22.134], [15.446, 10.061, 22.134], [12.851, 9.118, 22.134], [11.395, 13.834, 22.134], [16.016, 12.891, 22.134], [13.421, 11.948, 22.134]]}, "structure_relaxed_by_DFT": {"cell_angstrom": [[7.217, 0.0, 0.0], [2.849, 14.149, 0.0], [0.0, 0.0, 27.634]], "elements": ["Ta", "Ta", "Ta", "Ta", "Ta", "Ta", "N", "N", "N", "N", "Ta", "Ta", "Ta", "Ta", "Ta", "Ta", "N", "N", "Ta", "Ta", "Ta", "Ta", "Ta", "Ta", "N", "N", "N", "N", "Ta", "Ta", "Ta", "Ta", "Ta", "Ta", "N", "N", "Ta", "Ta", "Ta", "Ta", "Ta", "Ta", "N", "N", "N", "N", "Ta", "Ta", "Ta", "Ta", "Ta", "Ta", "N", "N", "Ta", "Ta", "Ta", "Ta", "Ta", "Ta", "N", "N", "N", "N", "Ta", "Ta", "Ta", "Ta", "Ta", "Ta", "N", "N", "Al", "Al", "Al", "Al", "Al", "Al", "Al", "Al", "Al", "Al", "Al", "Al", "Al", "Al", "Al", "Al", "Al", "Al", "Al", "Al", "Al", "Al", "Al", "Al", "Al", "Al", "Al", "Al", "Al", "Al", "Al", "Al", "Al", "Al", "Al", "Al", "Al", "Al", "Al", "Al", "Al", "Al", "Al", "Al", "Al", "Al", "Al", "Al", "Al", "Al", "Al", "Al", "Al", "Al", "Al", "Al", "Al", "Al", "Al", "Al"], "positions_angstrom": [[1.958, 1.602, 5.676], [3.382, 8.676, 5.676], [7.266, 3.865, 5.649], [8.69, 10.94, 5.649], [5.224, 6.359, 5.649], [6.648, 13.434, 5.649], [7.007, 1.796, 5.5], [8.431, 8.871, 5.5], [3.145, 6.513, 5.501], [4.569, 13.588, 5.501], [2.906, 4.387, 5.88], [4.33, 11.462, 5.88], [4.875, 1.981, 5.88], [6.3, 9.056, 5.88], [8.278, 6.776, 5.95], [9.702, 13.851, 5.95], [6.759, 5.533, 6.813], [8.183, 12.608, 6.813], [5.252, 4.3, 7.81], [6.677, 11.374, 7.81], [7.16, 1.908, 7.843], [8.584, 8.983, 7.843], [3.284, 6.642, 7.844], [4.708, 13.716, 7.844], [3.113, 4.486, 7.971], [4.538, 11.561, 7.971], [5.013, 2.166, 7.97], [6.437, 9.24, 7.97], [4.836, 0.018, 8.198], [6.26, 7.093, 8.198], [0.973, 4.736, 8.197], [2.398, 11.811, 8.197], [2.894, 2.368, 8.208], [4.318, 9.442, 8.208], [1.424, 1.166, 9.18], [2.849, 8.241, 9.18], [8.574, 7.037, 10.175], [10.017, 14.099, 10.16], [3.342, 4.699, 10.138], [4.732, 11.749, 10.166], [5.26, 2.338, 10.136], [6.656, 9.409, 10.178], [5.044, 0.178, 10.354], [6.455, 7.263, 10.391], [1.181, 4.902, 10.341], [2.575, 11.971, 10.368], [0.961, 2.771, 10.479], [2.344, 9.84, 10.493], [2.919, 0.384, 10.496], [4.316, 7.456, 10.497], [6.256, 5.129, 10.542], [7.658, 12.189, 10.566], [4.804, 3.915, 11.513], [6.156, 10.991, 11.587], [3.316, 2.69, 12.403], [4.615, 9.741, 12.448], [5.252, 0.397, 12.475], [6.549, 7.418, 12.578], [1.387, 5.003, 12.452], [2.804, 12.088, 12.506], [1.224, 2.895, 12.588], [2.504, 9.933, 12.584], [3.128, 0.603, 12.612], [4.43, 7.633, 12.582], [4.333, 5.497, 12.876], [5.711, 12.649, 12.885], [6.301, 3.124, 12.827], [7.637, 10.194, 12.895], [0.978, 0.792, 12.748], [2.323, 7.803, 12.81], [8.048, 6.47, 13.807], [9.609, 13.802, 13.836], [8.721, 2.872, 14.75], [13.522, 1.408, 14.983], [10.714, 0.74, 14.781], [9.737, 5.619, 15.006], [14.128, 4.941, 14.721], [11.619, 3.51, 14.946], [10.359, 8.38, 15.411], [14.963, 7.571, 15.281], [12.286, 6.596, 15.303], [10.903, 10.959, 15.018], [15.525, 10.161, 15.501], [12.99, 9.222, 14.948], [11.204, 13.568, 15.086], [15.566, 12.709, 14.698], [13.342, 11.828, 15.394], [10.656, 2.239, 17.342], [8.046, 1.321, 17.277], [12.676, 0.34, 17.346], [11.234, 5.028, 17.438], [8.641, 4.116, 17.297], [13.253, 3.193, 17.353], [11.845, 7.911, 17.563], [9.227, 6.9, 17.486], [13.868, 5.965, 17.393], [12.371, 10.675, 17.505], [9.816, 9.821, 17.591], [14.399, 8.837, 17.564], [12.924, 13.63, 17.474], [10.349, 12.597, 17.427], [14.981, 11.774, 17.514], [12.251, 1.924, 19.77], [9.656, 0.98, 19.77], [7.06, 0.037, 19.77], [12.821, 4.753, 19.77], [10.225, 3.81, 19.77], [7.63, 2.867, 19.77], [13.391, 7.583, 19.77], [10.795, 6.64, 19.77], [8.2, 5.697, 19.77], [13.96, 10.413, 19.77], [11.365, 9.47, 19.77], [8.77, 8.526, 19.77], [14.53, 13.243, 19.77], [11.935, 12.3, 19.77], [9.339, 11.356, 19.77], [9.17, 2.552, 22.073], [13.792, 1.609, 22.073], [11.196, 0.666, 22.073], [9.74, 5.382, 22.073], [14.361, 4.439, 22.073], [11.766, 3.496, 22.073], [10.31, 8.212, 22.073], [14.931, 7.269, 22.073], [12.336, 6.325, 22.073], [10.88, 11.042, 22.073], [15.501, 10.099, 22.073], [12.905, 9.155, 22.073], [11.449, 13.872, 22.073], [16.071, 12.928, 22.073], [13.475, 11.985, 22.073]]}, "work_of_adhesion_is_capped": "The calculated work to part is larger than the metal's own work of cohesion, so the work of adhesion is the latter. The work to part is the interface's, and a margin of under about 0.1 J/m² doesn't settle which would break first.", "notes_on_the_results": {"warnings": ["By PET-MAD's energies of known phases, these two would react, by 0.32 eV an atom. This is their contact before any new phase has grown."]}, "run_times": ["search of a film's placings with PET-MAD (132 atoms): 83 s on 16 vCPUs (Intel Xeon).", "r²SCAN+rVV10 relaxation of a slab, 5 runs (60 to 132 atoms): 41 to 437 s each on 16 vCPUs (AMD EPYC, Intel Xeon)."]}